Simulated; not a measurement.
{"formula": "ZnS2O6F2", "space_group": "P-3", "property": "band gap", "method": {"name": "HSE06, without phonons or spin–orbit coupling, but for the values that name the coupling", "program": "dft"}, "structure": {"cell": {"a": 4.936, "c": 6.68}, "sites": [["Zn", "1a", 0, 0, 0], ["S", "2d", "1/3", "2/3", 0.2323], ["O", "6g", 0.0656, 0.3668, 0.1819], ["F", "2d", "1/3", "2/3", 0.4653]], "relaxed_in": "r²SCAN+rVV10", "starting_structure": "a calculated one from the Alexandria database"}, "values": {"band_gap_eV": 7.37, "gap_type": "indirect", "valence_top_at": "L", "conduction_bottom_at": "Γ", "least_direct_gap_eV": 8.13, "least_direct_gap_at": "Γ", "band_gap_with_spin_orbit_eV": 7.37}, "ground_state": {"method": "r²SCAN+rVV10", "program": "dft", "energy_above_hull_meV_per_atom": 0, "band_gap_eV": 5.92, "magnetic_order": "none"}, "notes_on_the_results": {"notes": ["Spin–orbit coupling doesn't change the gap in r²SCAN on this structure, and so is taken not to change HSE06's."], "on_the_method": {"known_error": "In our tests on 19 crystals other than halides to which it gave over 6 eV, HSE06 missed the measured gap, mostly an edge of absorption, by 0.65 eV on average, and was usually too narrow."}}, "run_times": {"this_property": ["HSE06 single point with band energies (11 atoms, 36 k-points, bands at 2 k-points): 10 s on 16 vCPUs (AMD EPYC).", "r²SCAN single point, 2 runs (11 atoms): 5 s (81 k-points) and 9 s (288 k-points) on 4 vCPUs (AMD EPYC).", "r²SCAN single point with band energies, 2 runs (11 atoms, 81 k-points): 7 s (bands at 26 k-points) and 9 s (bands at 88 k-points) on 4 vCPUs (AMD EPYC).", "r²SCAN+SOC single point with band energies (11 atoms, 81 k-points, with a search for the band edges over many further k-points): 9 s on 16 vCPUs (AMD EPYC).", "Together these used 7.1 vCPU-minutes.", "Of these, the runs added for a study of the band edges with spin–orbit coupling (methods run: r²SCAN, r²SCAN+SOC) used 4.4 vCPU-minutes.", "A calculation may also rest on runs that weren't added for it."]}}